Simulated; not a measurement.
{"formula": "Ca2La2Co", "space_group": "P4/mmm", "property": "orbital make-up of the electronic states", "method": {"name": "r²SCAN, with Löwdin's projections of the states", "program": "our DFT code", "known_error": "In our tests on 61 crystals, our DFT code and VASP agreed within 0.05 eV on a centre and 1 point on a share nine times in ten, but another choice of orbitals often changes a share by 10 to 60% of itself, and typically moves a centre by 0.1 eV, or by 0.3 for an early metal's d and 0.7 for a metal's p."}, "notes": ["Our DFT code projects the states on free atoms' orbitals, made orthogonal by Löwdin's method, and our own script averages over energy, so counts and shares are approximate.", "A shell's centre is the mean energy of the middle 80% of its filled states, over all its element's atoms, and its marks are the means around their 10% and 90% points. Its count includes its share of the bonds, so a formally empty shell has one too.", "Energies are from the Fermi level, and states are counted down to −12 eV, or −17 for La 5d. A shell may have gaps between its marks, so its centre is a mean and needn't be a level. Weight in a distant band can pull a mark far out, and the centre too.", "Densities of states are of both spins, and are converged to about 5%, except beside narrow peaks and in dips. Those at the Fermi level are averaged over about 0.1 eV, so beside a steep edge they take in its tail.", "The rest of the states lies in shells that aren't named, such as most elements' outer s, or in no orbital, as between the atoms. Most metals' empty p shells aren't projected on, so their neighbours' counts and shares take in part of that weight.", "The empty d shell of Ca is projected on for the shares, and not for the counts.", "The d shells of Ca and La are wide enough to take in part of the neighbours' states, so their weight in the filled states and at the Fermi level can be too high.", "The f shell of La is empty in the free atom, so its count is mixed in from other states, and its weight in the filled states and at the Fermi level depends much on the projection.", "The remaining notes are on the crystal's structure and ground state.", "r²SCAN puts the magnetic metals Cr, Fe and Co too low in energy beside many of their compounds, so one that has been made can seem unstable, most of all where that element is among its competing phases."], "structure": {"cell": {"a": 5.367, "c": 5.952}, "sites": [["Ca", "1a", 0, 0, 0], ["Ca", "1c", 0.5, 0.5, 0], ["La", "2e", 0, 0.5, 0.5], ["Co", "1b", 0, 0, 0.5]], "relaxed_in": "r²SCAN", "starting_structure": "a calculated one from the Alexandria database"}, "values": {"filled_shells": {"La 5d": {"electrons_per_atom": 2.5, "centre_eV": -1.37, "lower_mark_eV": -2.4, "upper_mark_eV": -0.2}, "La 4f": {"electrons_per_atom": 0.2, "centre_eV": -1.16, "lower_mark_eV": -2.0, "upper_mark_eV": -0.2}, "Co 3d": {"electrons_per_atom": 8.0, "centre_eV": -1.62, "lower_mark_eV": -2.2, "upper_mark_eV": -0.9}}, "states_at_the_fermi_level_per_eV_per_atom": 0.88, "mean_states_per_eV_per_atom_in_ranges_from_the_fermi_level": {"−1.5 to 0 eV": 1.12, "−0.3 to 0 eV": 0.86, "0 to 0.3 eV": 1.01, "0 to 1.5 eV": 1.34}, "shares_at_the_fermi_level_percent": {"La 5d": 46, "Ca 3d": 22, "Co 3d": 8, "La 4f": 4, "the rest": 19}, "states_at_the_fermi_level_per_eV_per_atom_of_its_element": {"Ca 3d": 0.49, "La 5d": 1.01, "La 4f": 0.095, "Co 3d": 0.35}}, "ground_state": {"method": "r²SCAN", "program": "our DFT code", "energy_above_hull_meV_per_atom": 68, "magnetic_order": "none"}, "notes_on_the_results": {"notes": ["Within 1.5 eV of the Fermi level the density of states, per eV and atom and averaged over about 0.1 eV, is highest (1.98) at +1.35 eV. Within 1.5 eV of the Fermi level it is lowest (0.72) at −0.60 eV."]}, "run_times": {"this_property": ["Our DFT code, r²SCAN single point with density of states, 2 runs (5 atoms, 294 k-points, 1,584-point k-mesh for the density of states): 31 to 35 s each on 4 vCPUs.", "Of these, the runs added for the analysis of the shells (methods run: r²SCAN) used 2.1 vCPU-minutes.", "Of these, the runs added for the analysis of the Fermi level (methods run: r²SCAN) used 2.3 vCPU-minutes.", "A calculation may also rest on runs that weren't added for it."]}}